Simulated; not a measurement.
{"formula": "Ba2MgAs2", "space_group": "Ibam", "property": "relaxed structure and formation energy", "method": {"name": "r²SCAN+rVV10", "program": "dft", "known_error": "On compounds with a large volume per atom in our tests, it missed measured formation enthalpies by 0.06 eV per atom and volumes by 1.7% on average. Its competing phases and elements may have used one too. Put on one zero, their energies agreed within 0.13 meV per atom in nine of ten, but about one magnetic run in fifty ended in another state."}, "notes": ["A learned potential took the relaxation's first steps, and DFT finished it. No distortion of lower symmetry was looked for, except any that an order of spins or orbitals brings, so the crystal may be unstable against one.", "The hull is built from a list of measured and predicted phases of these elements, in the same method. Most of those were relaxed by a learned potential and then loosely by DFT, which in a few left the potential's cell as it was.", "The formation energy is relative to bcc Ba, hcp Mg and grey As.", "Our list of phases has no other structure of this formula, so none was compared."], "caution": "Some of these results are doubtful; see the notes after them.", "structure": {"cell": {"a": 7.138, "b": 13.41, "c": 6.622}, "sites": [["Ba", "8j", 0.1762, 0.3569, 0], ["Mg", "4a", 0, 0, 0.25], ["As", "8j", 0.2111, 0.1094, 0]], "relaxed_in": "r²SCAN+rVV10", "before_relaxation": {"source": "a guess, made by putting other elements into another crystal's structure, and relaxing or resizing it with learned potentials", "space_group": "Ibam", "cell": {"a": 7.088, "b": 13.554, "c": 6.67}, "sites": [["Ba", "8j", 0.1806, 0.3563, 0], ["Mg", "4a", 0, 0, 0.25], ["As", "8j", 0.2092, 0.1096, 0]]}}, "values": {"formation_energy_eV_per_atom": -1.275, "energy_above_hull_meV_per_atom": 0, "cohesive_energy_eV_per_atom": 3.75, "band_gap_eV": 0.92, "gap_is_direct": true, "least_direct_gap_eV": 0.92, "density_g_per_cm3": 4.7, "volume_Å3_per_atom": 31.69, "magnetic_order": "none", "dimensions_of_bonding": 3, "is_polar": false, "nearest_neighbours_Å": {"Mg–As": 2.68, "Ba–As": 3.33}, "neighbours": {"Ba": "6 As at 3.33 to 3.84 Å and 2 Mg at 3.43 Å [BaAs₆ octahedron, uneven bonds, angles 70 to 102°]", "Mg": "4 As at 2.68 Å [MgAs₄ tetrahedron, angles 104 to 114°]", "As": "2 Mg at 2.68 Å (76° apart) and 6 Ba at 3.33 to 3.84 Å"}, "shortest_distances_of_other_pairs_Å": {"Mg–Mg": 3.31}, "lowest_mixture_of_other_formulas": [{"formula": "Ba3As2", "space_group": "I-42d", "share_of_atoms": 0.5, "formation_energy_eV_per_atom": -1.353, "structure_is_by_analogy": true}, {"formula": "BaMg2As2", "space_group": "P-3m1", "share_of_atoms": 0.5, "formation_energy_eV_per_atom": -1.154, "structure_is_from": "the Materials Project"}], "energy_above_that_mixture_meV_per_atom": -21}, "notes_on_the_results": {"notes": ["Through its 6 As, Ba shares faces with 2 Mg, edges with 12 Ba, and corners with 6 Ba (Ba–As–Ba 149 to 171°) and 6 Mg. Through its 4 As, Mg shares faces with 4 Ba, edges with 2 Mg, and corners with 12 Ba.", "The relaxed crystal is itself among the listed phases, one built by analogy with a form of Ba₂ZnAs₂.", "No moments survive from a start with parallel spins.", "The band gap is direct, at the zone-boundary point k = (0, 1, 0). Here k is in the reciprocal axes of the conventional cell.", "At its size, the gap in r²SCAN+rVV10 is typically 20 to 40% too narrow, by our tests, and can be under half the real one."]}, "run_times": {"relaxation_and_ground_state": ["The learned potential PET-MAD, first guess at the structure, which DFT may not use (10 atoms): 10 s on 4 vCPUs (Intel Xeon).", "r²SCAN+rVV10 single point, 2 runs (10 atoms): 14 s (32 k-points, spin-polarised) and 14 s (128 k-points) on 4 vCPUs (AMD EPYC).", "r²SCAN+rVV10 relaxation (10 atoms, 72 k-points, 5 steps): 11 s on 16 vCPUs (AMD EPYC).", "r²SCAN+rVV10 single point with band energies (10 atoms, 75 k-points, bands at 90 k-points): 12 s on 16 vCPUs (AMD EPYC).", "r²SCAN+rVV10 single point with band energies (10 atoms, 75 k-points, bands at 4 k-points): 11 s on 4 vCPUs (AMD EPYC).", "Together these used 9.4 vCPU-minutes."]}}